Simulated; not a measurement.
{"formula": "CuMnInSe3", "space_group": "Cm", "property": "shifts of the vibrations at Γ with pressure", "method": {"name": "harmonic modes at Γ, from force constants by displacements in r²SCAN+rVV10, in cells with 2% less and more volume, with the shape and atoms relaxed, in the same magnetic order", "program": "The DFT code, with our own scripts for the modes and their slopes", "known_error": "We haven't tested a magnet's slopes against measurement, but in 14 insulators without moments, half of 62 measured slopes, all under 10 cm⁻¹ per GPa, were met within 0.4."}, "notes": ["A Grüneisen parameter is −d ln ν/d ln V, and a slope is that times the frequency over the bulk modulus, both at zero pressure and 0 K.", "Under 50 cm⁻¹ neither a Grüneisen parameter nor a slope counts as a value, since a small error in the forces can change them much.", "In our tests, two codes' Grüneisen parameters differed by up to 0.15 for lines above 170 cm⁻¹, and mostly by up to 0.4 for those from 90 to 150, and none under 90 was compared. For a line near 90 cm⁻¹ that pressure softens fast, they were −5.9 and −4.4.", "Polar modes are taken at their transverse frequencies.", "The magnetic order lowers the symmetry, and so splits some lines. Their means are given.", "The cell's angles change too, so the axes' changes needn't add up to the volume's.", "The remaining notes are on the crystal's structure and ground state.", "Without a U, the gap in r²SCAN+rVV10 of a compound with moments on an open d shell can be several times too narrow.", "r²SCAN+rVV10 can choose the wrong magnetic order, or give one to a crystal that really has none."], "caution": "Some of these results are doubtful; see the notes after them.", "structure": {"cell": {"a": 13.602, "b": 4.104, "c": 5.775, "beta": 115.13}, "sites": [["Cu", "2a", 0, 0, 0], ["Mn", "2a", 0.3407, 0, 0.3521], ["In", "2a", 0.6657, 0, 0.6893], ["Se", "2a", 0.1631, 0, 0.402], ["Se", "2a", 0.4975, 0, 0.7837], ["Se", "2a", 0.8455, 0, 0.1049]], "relaxed_in": "r²SCAN+rVV10", "starting_structure": "a calculated one, made by putting other elements into a structure from the Materials Project or the Crystallography Open Database and relaxing it with the learned potential PET-OMat"}, "values": {"highest_mode_slope_cm-1_per_GPa": 6.3, "highest_mode_gruneisen_parameter": 1.63, "least_gruneisen_parameter_of_modes_from_50_cm-1": -1.9, "modes": [{"frequency_cm-1": 48, "symmetry": "A″", "allowed_in": "Raman and infrared", "gruneisen_parameter": null, "slope_cm-1_per_GPa": null, "kinetic_energy_and_motion": "Se 44%, Cu 38%"}, {"frequency_cm-1": 56, "symmetry": "A″", "allowed_in": "Raman and infrared", "gruneisen_parameter": -1.9, "slope_cm-1_per_GPa": -1.8, "kinetic_energy_and_motion": "Se 43%, In 33%, Mn 24%"}, {"frequency_cm-1": 75, "symmetry": "A′", "allowed_in": "Raman and infrared", "gruneisen_parameter": -0.5, "slope_cm-1_per_GPa": -0.6, "kinetic_energy_and_motion": "Cu 34%, Se 31%, In 24%"}, {"frequency_cm-1": 78, "symmetry": "A′", "allowed_in": "Raman and infrared", "gruneisen_parameter": -0.7, "slope_cm-1_per_GPa": -0.9, "kinetic_energy_and_motion": "Se 35%, Cu 25%, In 21%"}, {"frequency_cm-1": 140, "symmetry": "A′", "allowed_in": "Raman and infrared", "gruneisen_parameter": 1.8, "slope_cm-1_per_GPa": 4.2, "kinetic_energy_and_motion": "Cu 50%, Se 24%; stretches Cu–Se"}, {"frequency_cm-1": 144, "symmetry": "A′", "allowed_in": "Raman and infrared", "gruneisen_parameter": 1.9, "slope_cm-1_per_GPa": 4.5, "kinetic_energy_and_motion": "Cu 38%, Se 30%, Mn 18%; stretches Cu–Se"}, {"frequency_cm-1": 172, "symmetry": "A′", "allowed_in": "Raman and infrared", "gruneisen_parameter": 1.99, "slope_cm-1_per_GPa": 5.6, "kinetic_energy_and_motion": "Se 80%, Cu 18%; stretches Cu–Se"}, {"frequency_cm-1": 176, "symmetry": "A′", "allowed_in": "Raman and infrared", "gruneisen_parameter": 1.48, "slope_cm-1_per_GPa": 4.3, "kinetic_energy_and_motion": "Se 96%"}, {"frequency_cm-1": 186, "symmetry": "A″", "allowed_in": "Raman and infrared", "gruneisen_parameter": 1.49, "slope_cm-1_per_GPa": 4.6, "kinetic_energy_and_motion": "Se 63%, In 31%"}, {"frequency_cm-1": 201, "symmetry": "A″", "allowed_in": "Raman and infrared", "gruneisen_parameter": 2.49, "slope_cm-1_per_GPa": 8.3, "kinetic_energy_and_motion": "Se 55%, Cu 42%; stretches Cu–Se"}, {"frequency_cm-1": 201, "symmetry": "A′", "allowed_in": "Raman and infrared", "gruneisen_parameter": 1.57, "slope_cm-1_per_GPa": 5.2, "kinetic_energy_and_motion": "Se 44%, Mn 28%, In 24%"}, {"frequency_cm-1": 212, "symmetry": "A′", "allowed_in": "Raman and infrared", "gruneisen_parameter": 1.54, "slope_cm-1_per_GPa": 5.4, "kinetic_energy_and_motion": "Se 51%, Mn 28%, In 21%; stretches Mn–Se"}, {"frequency_cm-1": 221, "symmetry": "A′", "allowed_in": "Raman and infrared", "gruneisen_parameter": 1.57, "slope_cm-1_per_GPa": 5.7, "kinetic_energy_and_motion": "Se 59%, In 25%, Mn 15%"}, {"frequency_cm-1": 222, "symmetry": "A″", "allowed_in": "Raman and infrared", "gruneisen_parameter": 1.92, "slope_cm-1_per_GPa": 7.0, "kinetic_energy_and_motion": "Mn 55%, Se 45%; stretches Mn–Se"}, {"frequency_cm-1": 235, "symmetry": "A′", "allowed_in": "Raman and infrared", "gruneisen_parameter": 1.63, "slope_cm-1_per_GPa": 6.3, "kinetic_energy_and_motion": "Se 49%, Mn 45%; stretches Mn–Se"}], "bulk_modulus_GPa": 61, "percent_change_of_axes_for_1_percent_of_volume": {"a": 0.33, "b": 0.34, "c": 0.33}}, "ground_state": {"method": "r²SCAN+rVV10", "program": "dft", "energy_above_hull_meV_per_atom": 24, "magnetic_order": "antiferromagnetic"}, "notes_on_the_results": {"notes": ["Those differ slightly, which adds to the error of any difference between the runs, and can by itself fail a check.", "A separate calculation of its harmonic spectrum, by frozen waves, found no imaginary mode at its own wavevectors."]}, "run_times": {"this_property": ["r²SCAN+rVV10 relaxation in a fixed cell, 9 runs (12 atoms, 144 k-points, spin-polarised): from 39 s (1 step) to 81 s (5 steps) on 16 vCPUs (AMD EPYC), summing to 9.9 min.", "r²SCAN+rVV10 finite-difference Γ-point phonons with their ground state (12 atoms, 144 k-points, spin-polarised): 16 min on 16 vCPUs (Intel Xeon).", "r²SCAN+rVV10 finite-difference Γ-point phonons with their ground state, 3 runs (12 atoms, 546 k-points, spin-polarised): 4.3 to 5.2 h each on 16 vCPUs (Intel Xeon), summing to 14 h.", "Together these used 239 vCPU-hours."]}}